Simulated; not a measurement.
{"formula": "BiTiSbO6", "space_group": "P312", "property": "large polarons", "method": {"name": "r²SCAN, by Fröhlich's model and Feynman's solution of it, from the band masses, the Born charges and the vibrations at Γ", "program": "dft", "known_error": "In our tests on six simple semiconductors and halides, the electrons' coupling lay within 20% of the value that follows from measurements in five (listed by Devreese, arXiv:cond-mat/0004497) and was half of it in CuCl (whose measured phonon we took from memory), and holes, edges of d or f bands and compounds of Pb, Bi or Po weren't tested."}, "notes": ["Spin–orbit coupling is left out. Where an edge is made of the levels of Bi or Sb, other than s levels, it can change that carrier's mass severalfold, and the other values change with the mass.", "Masses are in electron masses, at the polar phonons' energy from each band edge, and α is the Fröhlich coupling. The model leaves out short-range forces, which can trap a carrier whatever its α.", "The remaining notes are on the crystal's structure and ground state.", "With spin–orbit coupling a gap in r²SCAN is usually too narrow, so it needn't be nearer the real one than the gap without."], "structure": {"cell": {"a": 5.231, "c": 4.961}, "sites": [["Bi", "1a", 0, 0, 0], ["Ti", "1d", "1/3", "2/3", 0.5], ["Sb", "1f", "2/3", "1/3", 0.5], ["O", "6l", 0.0022, 0.3715, 0.2825]], "relaxed_in": "r²SCAN", "starting_structure": "a calculated one, made by putting other elements into a structure from the Materials Project or the Crystallography Open Database and relaxing it with the learned potential PET-OMat"}, "values": {"electron_frohlich_coupling": 3.15, "electron_polaron_binding_meV": 170, "electron_polaron_mass_m_e": 2.0, "hole_frohlich_coupling": 2.49, "hole_polaron_binding_meV": 133, "hole_polaron_mass_m_e": 1.1, "mean_longitudinal_polar_phonon_meV": 52}, "ground_state": {"method": "r²SCAN", "program": "dft", "energy_above_hull_meV_per_atom": 27, "magnetic_order": "none"}, "notes_on_the_results": {"notes": ["ε∞ is 5.40 and ε₀ is too large to be sure of, and 1/ε∞ − 1/ε₀, as a mean over directions, is 0.176. The longitudinal polar modes that screen most lie between 16 and 87 meV. One mean stands for them only roughly.", "Electrons, at A: the conductivity mass is 0.92, and α uses ⟨√m⟩² = 1.0. Summed over the polar modes, α is 3.15, and with a mean phonon of 52 meV the length √(ħ/2mω) is 8.5 Å. The polaron is bound by 170 meV, and its mass is 2.0. With the band's anisotropy, the coupling is taken to add to the polaron's mass as α = 3.48 would in a round band. By direction and band, the masses run from about 0.70 to 2.8 or more, so one mass stands for them only roughly.", "Holes, at A: the conductivity mass is 0.64, and α uses ⟨√m⟩² = 0.65. Summed over the polar modes, α is 2.49, and with a mean phonon of 52 meV the length √(ħ/2mω) is 10.6 Å. The polaron is bound by 133 meV, and its mass is 1.1.", "The remaining notes are on the crystal's structure and ground state.", "Without spin–orbit coupling, a wide gap in r²SCAN of an oxide of Bi is typically within about 10% of the measured edge of absorption."]}, "run_times": {"this_property": ["r²SCAN DFPT Γ-point phonons, permittivity and Born charges with their ground state (9 atoms, 150 k-points, further k-points of its own for the field's response): 44 s on 16 vCPUs (Intel Xeon).", "r²SCAN DFPT Γ-point phonons with their ground state (9 atoms, 576 k-points): 75 s on 16 vCPUs (Intel Xeon).", "r²SCAN single point with band energies (9 atoms, 96 k-points, bands at 56 k-points): 20 s on 4 vCPUs (Intel Xeon).", "Together these used 33 vCPU-minutes."]}}